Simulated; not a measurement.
{"formula": "NaGa2Br3", "space_group": "I4/mmm", "property": "effective masses", "method": {"name": "r²SCAN+rVV10 without spin–orbit coupling or phonons, as the bare bands' conductivity masses, averaged over each edge's carriers at 300 K", "program": "The DFT code and BoltzTraP2 26.3.1", "known_error": "In our tests against HSE06 with spin–orbit coupling, r²SCAN's mean masses were 8% off for the electrons of 12 semiconductors and 13% off for the holes of nine, which were mostly too light."}, "notes": ["A carrier's mass is the harmonic mean over directions.", "The distance to the next band is the least at one k-point, among the states within 0.1 eV of the edge.", "Coordinates of k are in the reciprocal axes of the conventional cell.", "The remaining notes are on the crystal's structure and ground state.", "The gap of a halide in r²SCAN+rVV10 is typically 25 to 35% too narrow, by our tests."], "structure": {"cell": {"a": 4.32, "c": 18.42}, "sites": [["Na", "2a", 0, 0, 0], ["Ga", "4e", 0, 0, 0.3361], ["Br", "2b", 0, 0, 0.5], ["Br", "4e", 0, 0, 0.1559]], "relaxed_in": "r²SCAN+rVV10", "starting_structure": "a calculated one from the Alexandria database"}, "values": {"electron_mass_mₑ": 0.34, "electron_masses_by_direction_mₑ": {"in the ab plane": 0.29, "along c": 0.57}, "electron_density_of_states_mass_mₑ": 0.87, "effective_density_of_conduction_states_at_300_K_per_cm3": 2e+19, "conduction_bottom_at": "zone-boundary point k = (0.5, 0, 0.5)", "distance_to_the_next_conduction_band_eV": 0.2, "hole_mass_mₑ": 0.44, "hole_masses_by_direction_mₑ": {"in the ab plane": 0.29, "along c": 34}, "hole_density_of_states_mass_mₑ": 1.7, "effective_density_of_valence_states_at_300_K_per_cm3": 5.7e+19, "valence_top_at": "zone-boundary point k = (0.5, 0, 0.5)", "distance_to_the_next_valence_band_eV": 0.17}, "ground_state": {"method": "r²SCAN+rVV10", "program": "dft", "energy_above_hull_meV_per_atom": 147, "magnetic_order": "none"}, "run_times": {"this_property": ["r²SCAN+rVV10 single point with band energies, 2 runs (6 atoms, 64 k-points): 12 s (bands at 48 k-points) and 16 s (bands at 105 k-points) on 4 vCPUs (Intel Xeon).", "r²SCAN+rVV10 single point with band energies, 4 runs (6 atoms, 64 k-points): from 7 s to 10 s (both of those: bands at 320 k-points) on 16 vCPUs (Intel Xeon), summing to 33 s.", "BoltzTraP2, band interpolation and Boltzmann transport (6 atoms, 4 bands, 541 irreducible k-points): 17 s on 4 vCPUs (Intel Xeon).", "Together these used 12 vCPU-minutes."]}}